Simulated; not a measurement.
{"formula": "MnFe3(PO4)4", "space_group": "Pc", "property": "effective masses", "method": {"name": "r²SCAN+U without spin–orbit coupling or phonons, as the bare bands' conductivity masses, averaged over each edge's carriers at 300 K", "program": "The DFT code and BoltzTraP2 26.3.1"}, "notes": ["A carrier's mass is the harmonic mean over directions.", "The distance to the next band is the least at one k-point, among the states within 0.1 eV of the edge.", "The moments are held in their order, which a real crystal may have lost at 300 K. Another order, even of nearly the same energy, can halve or double a heavy mass.", "Values are capped at 50 mₑ. A heavier mass is only rough, and the interpolation's noise can make it far too light.", "The calculated cell is nearly 2 copies of a smaller one. That folds the bands, so the next band can be the same one, brought from another wavevector.", "These masses can depend strongly on the U, and with the same U two codes differed by a quarter in one of our tests. Real carriers in such a crystal may hop as small polarons, which are left out.", "The remaining notes are on the crystal's structure and ground state.", "In our tests on oxides, the gap in r²SCAN with a U missed measured ones by 0.5 eV on average, and was about as often too wide as too narrow.", "r²SCAN+U can choose the wrong magnetic order, or give one to a crystal that really has none."], "caution": "Some of these results are doubtful; see the notes after them.", "structure": {"cell": {"a": 7.572, "b": 9.8, "c": 7.562, "beta": 101.16}, "sites": [["Mn", "2a", 0.0093, 0.0339, 0.009], ["Fe", "2a", 0.2013, 0.4759, 0.6955], ["Fe", "2a", 0.5038, 0.025, 0.492], ["Fe", "2a", 0.7018, 0.4752, 0.1974], ["P", "2a", 0.2745, 0.1525, 0.7664], ["P", "2a", 0.4248, 0.3447, 0.4199], ["P", "2a", 0.7751, 0.1556, 0.2721], ["P", "2a", 0.9261, 0.343, 0.921], ["O", "2a", 0.0813, 0.3671, 0.0766], ["O", "2a", 0.1159, 0.1265, 0.612], ["O", "2a", 0.249, 0.0811, 0.9437], ["O", "2a", 0.25, 0.4214, 0.4477], ["O", "2a", 0.3012, 0.3046, 0.7916], ["O", "2a", 0.3912, 0.1937, 0.39], ["O", "2a", 0.4499, 0.0795, 0.7377], ["O", "2a", 0.4537, 0.4193, 0.2441], ["O", "2a", 0.5805, 0.3696, 0.5749], ["O", "2a", 0.621, 0.1318, 0.1141], ["O", "2a", 0.7424, 0.0838, 0.4464], ["O", "2a", 0.7503, 0.4165, 0.9491], ["O", "2a", 0.8053, 0.3081, 0.3015], ["O", "2a", 0.8969, 0.19, 0.8908], ["O", "2a", 0.9512, 0.0832, 0.2437], ["O", "2a", 0.9539, 0.4168, 0.7449]], "relaxed_in": "r²SCAN+U (U = 1.7 eV on Mn and 2.5 eV on Fe)", "starting_structure": "a calculated one from the Materials Project"}, "values": {"electron_mass_mₑ": "over 50", "electron_masses_by_direction_mₑ": {"along [10−1]": "over 50", "at 2° from [101]": "over 50", "along b": "over 50"}, "electron_density_of_states_mass_mₑ": 19, "effective_density_of_conduction_states_at_300_K_per_cm3": 2e+21, "distance_to_the_next_conduction_band_of_its_spin_eV": 0.52, "hole_mass_mₑ": 16, "hole_masses_by_direction_mₑ": {"at 3° from a": 6.8, "at 3° from the normal to the ab plane": 29, "along b": "over 50"}, "hole_density_of_states_mass_mₑ": 10, "effective_density_of_valence_states_at_300_K_per_cm3": 8.4e+20, "distance_to_the_next_valence_band_of_its_spin_eV": 0.18}, "ground_state": {"method": "r²SCAN+U", "program": "dft", "energy_above_hull_meV_per_atom": 7, "magnetic_order": "antiferromagnetic"}, "notes_on_the_results": {"notes": ["Electrons: 70 mₑ along [10−1], 470 at 2° from [101] and 710 along b, with a harmonic mean of 170. Their density-of-states mass, with all bands and valleys, is 18.6 mₑ. At the edge's own wavevector, the next band of its spin lies 0.54 eV higher. Among the states within 0.1 eV of the edge, that vertical distance falls to about 0.52 eV.", "Holes: 6.75 mₑ at 3° from a, 29.1 at 3° from the normal to the ab plane and 320 along b, with a harmonic mean of 16.2. Their density-of-states mass, with all bands and valleys, is 10.4 mₑ. At the edge's own wavevector, the next band of its spin lies 0.29 eV lower. Among the states within 0.1 eV of the edge, that vertical distance falls to about 0.18 eV.", "The gap of these bands, 1.95 eV, is well under HSE06's, 3.39, but HSE06 can overstate the gaps of such compounds, so either may be the nearer."], "on_the_method": {"known_error": "We have no test on magnets or on bands as narrow as its electrons' and holes', whose masses depend strongly on the functional and the U, and whose real carriers often hop as small polarons."}}, "run_times": {"this_property": ["r²SCAN+U single point with band energies, 6 runs (48 atoms, 72 k-points, spin-polarised): from 3.2 min (bands at 56 k-points) to 7.8 min (bands at 160 k-points) on 16 vCPUs (Intel Xeon), summing to 39 min.", "BoltzTraP2, band interpolation and Boltzmann transport (48 atoms, 12 bands, 239 irreducible k-points): 6 s on 4 vCPUs (AMD EPYC).", "Together these used 10 vCPU-hours."]}}